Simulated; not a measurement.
{"title": "Electromigration: the electrons' wind on dissolved Cu as it jumps into a vacancy of W", "method": "Plane-wave PAW DFT, at 570 eV with a Fermi–Dirac smearing of 0.1 eV and no spin–orbit coupling, in a cell of 64 sites at the cold lattice. r²SCAN relaxed this named jump's ends, from shaken starts, and its path, by a nudged elastic band of five images, and searched its start and top for lower electronic states. Other routes through the crystal weren't searched here. On a spline through that band, and with no further relaxation, 9 images (half of them by symmetry) gave self-consistent Hamiltonians on 5×5×5 k-points, which the program projected on s, p and d orbitals on 2×2×2. The highest energy is that of a parabola through the top three. The wind is from our own script, and not from that program. It sets each Hamiltonian into the infinite crystal, solves for the scattered waves at the Fermi level (broadened by 0.06 eV) to all orders, fills them as a current would with one relaxation time for all, and sums their work on the atom and its yielding neighbours. Between images it interpolates the Hamiltonians by a cubic, and takes more points of that wherever the force peaks. PBEsol, RPBE and LAK take the same path, scaled to each one's own volume of the crystal, and start from the same spin state. This is a jump in the bulk, whereas atoms in a thin line mostly move along its boundaries and faces. LAK's energies aren't given.", "our tests": "From cells of 64 sites to ones of 108 or 125, r²SCAN's K changed by 1 to 11% for the own atoms of Al, Cu and Mo, by 9 µΩ·cm (over half of a value near zero) for Rh's, and by 40% for Ni in NiAl. From about 100 sites to twice as many, it changed by 7% for that jump and by 4% for one of Al in CuAl2. Twice as many images changed it by 2% or less for Mn in Cu and Nb in Al3Nb, by 3 and 12 µΩ·cm (17% and nearly all, of values near zero) for Ir in IrAl and Rh in RhSi, and by 6 to 48% for Co in Cu, Rh, Ir, W and Co2Si, whose electronic state seems to switch on the way. A band of 11 images changed it by at most 5% in five crooked jumps, and twice the broadening raised Mo's by 11%. On unrelaxed jumps in PBEsol, a rough second route through the program's own linear response gave the force at the top within about 15% in Cu and Al and 35% in Mo. The single relaxation time is untested, and matters most where electrons and holes nearly cancel.", "lab check": "This method missed its lab check. Against 14 firmly measured effective charges times resistivities, nearly all in noble or simple metals, the main method had the wrong sign in 1 (sodium, whose cold cell distorted), and erred by a factor of 1.7 on average, with a wrong sign counted as tenfold. Against 14 less certain ones it had the wrong sign in 4, and the factor was 3.3. In transition metals its sign was wrong in 3 of 4. Most measurements include the direct force, and laboratories differ severalfold. We found none for Ru, Mo, Rh, Ir, W or a compound.", "host": {"formula": "W", "structure": "bcc", "space group": "Im-3m (229)", "a, b and c in r²SCAN, Å": [3.169, 3.169, 3.169]}, "jump": {"sites": "from the W site to another", "length, Å": 2.74, "in units of a, b and c": [0.5, 0.5, 0.5]}, "result": {"about": "K is the current's work over the whole jump, divided by the jump's length, the charge e and the current density. It's negative where the atom is pushed along the electrons' flow, towards the anode, and K over the metal's resistivity is the wind's part of this jump's effective charge Z*. The field's direct force isn't in it. An element's measured Z* combines all the jumps that carry it through the crystal, and a solute's also has the flow of vacancies around it.", "the wind's coefficient K, in µΩ·cm, for a current along the jump": {"r²SCAN": -89, "PBEsol": -66, "RPBE": -78, "LAK": -115}, "K with the Fermi level 0.05 eV lower and higher, in r²SCAN": [-96, -78], "direction": "As calculated, with the current along the jump, the wind pushes it along the electrons' flow in each method, and their range is 56% of their mean. K's real sign may be the opposite, since this method often had the wrong sign against the few, uncertain measurements in transition metals.", "the size of its mean force at 10 MA/cm², in r²SCAN, eV/µm": 0.089, "the highest energy over the start, with no current, eV": {"r²SCAN": 0.6, "PBEsol": 0.49, "RPBE": 0.47}, "rates": {"about": "The common logarithm of (kT/h) exp(−E/kT), per second, for this jump once the vacancy is there, with the highest energy as E. The prefactor is assumed, so it may be a power of ten or two off. In our tests, larger cells changed such barriers by up to 7%, or by up to about 2.5 powers of ten at 105 °C.", "105 °C": {"r²SCAN": 4.9, "PBEsol": 6.4, "RPBE": 6.6}, "400 °C": {"r²SCAN": 8.7, "PBEsol": 9.5, "RPBE": 9.6}}}, "along the path, in r²SCAN": {"the atom's progress along the jump at each image, Å": [0.12, 0.44, 0.75, 1.06, 1.37, 1.68, 2.0, 2.31, 2.62], "energy at each image, eV": [0.0, 0.08, 0.28, 0.5, 0.6, 0.5, 0.28, 0.08, 0.0], "K in each stretch between images, µΩ·cm": [-110, -126, -90, -64, -64, -90, -126, -110], "its nearest atoms in r²SCAN, Å": {"at the start": ["2 W at 2.71", "1 W at 2.72", "3 W at 2.76", "1 W at 2.88", "3 W at 3.05", "3 W at 3.21"], "at the top": ["6 W at 2.64"]}, "the whole defect's resistivity, µΩ·cm per at.%": {"by our script, with Ziman's formula, along the jump": {"at the start": 16.5, "at the middle image": 17.7}}}, "series": ["The electrons' wind on dissolved Cu in conductors for wiring", "The electrons' wind on atoms that jump 2.74 Å into a vacancy of W"], "structures, in r²SCAN": {"crystal": {"primitive vectors, Å": [[-1.5845, 1.5845, 1.5845], [1.5845, -1.5845, 1.5845], [1.5845, 1.5845, -1.5845]], "atoms, Å": ["W 0 0 0"], "supercell, in primitive vectors": [[4, 0, 0], [0, 4, 0], [0, 0, 4]]}, "the jump's two sites, Å": [[0.0, 0.0, 0.0], [1.5845, 1.5845, 1.5845]], "the atom and its nearest at the start, from its first site": ["Cu 0.071 0.071 0.071", "W 1.591 1.592 -1.586", "W -1.585 1.592 1.59", "W 1.592 -1.587 1.593", "W 1.585 -1.56 -1.561", "W -1.562 -1.56 1.586", "W -1.563 1.586 -1.564", "W -1.588 -1.59 -1.588", "W 3.117 0.026 0.027", "W 0.027 0.025 3.117", "W 0.024 3.119 0.024", "W -3.138 -0.005 -0.005", "W -0.006 -0.005 -3.139", "W -0.005 -3.14 -0.004", "W 3.143 3.142 0.006", "W 0.006 3.142 3.142", "W 3.145 0.005 3.145"], "the atom and its nearest at the top, from its first site": ["Cu 0.792 0.792 0.792", "W 1.589 1.59 -1.593", "W 3.178 -0.005 -0.004", "W -1.593 1.589 1.588", "W -0.004 -0.006 3.177", "W 1.591 -1.593 1.591", "W -0.007 3.178 -0.007", "W -1.542 -1.541 1.561", "W 0.024 3.126 3.126", "W 1.561 -1.542 -1.542", "W 3.127 3.126 0.023", "W -1.544 1.561 -1.545", "W 3.129 0.023 3.129", "W 1.589 4.734 1.588", "W -0.004 -3.149 -0.003", "W -3.15 -0.004 -0.004", "W 4.735 1.589 1.589", "W -0.005 -0.004 -3.15", "W 1.589 1.589 4.735", "W 3.167 3.167 3.166", "W -1.582 -1.583 -1.582"]}, "run_times": ["r²SCAN relaxation of the perfect crystal (1 atoms): 5 s on 8 vCPUs (AMD EPYC).", "r²SCAN relaxations and nudged elastic band in the DFT code (63 atoms): 4,427 s on 16 vCPUs (AMD EPYC).", "r²SCAN single points along a jump, with their models in local orbitals, in the DFT code (63 atoms): 1,004 s on 16 vCPUs (Intel Xeon).", "PBEsol stresses of the perfect crystal, for its volume, in the DFT code (1 atoms): 7 s on 8 vCPUs (AMD EPYC).", "PBEsol single points along a jump, with their models in local orbitals, in the DFT code (63 atoms): 2,548 s on 16 vCPUs (Intel Xeon).", "RPBE stresses of the perfect crystal, for its volume, in the DFT code (1 atoms): 7 s on 8 vCPUs (AMD EPYC).", "RPBE single points along a jump, with their models in local orbitals, in the DFT code (63 atoms): 1,361 s on 16 vCPUs (Intel Xeon Platinum 8488C).", "LAK stresses of the perfect crystal, for its volume, in the DFT code (1 atoms): 7 s on 8 vCPUs (AMD EPYC).", "LAK single points along a jump, with their models in local orbitals, in the DFT code (63 atoms): 2,146 s on 16 vCPUs (Intel Xeon).", "r²SCAN residual resistivity in the DFT code (63 atoms): 89 s on 16 vCPUs (AMD EPYC)."]}